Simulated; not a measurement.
{"series": "Cu through monolayer 1H-MoS₂ with one S vacancy in the upper face, under biaxial tension", "what_changes": "the strain", "about": "These values are gathered from the members' own records, and the series may have further members that aren't given here. A pair of members is compared in the methods that have both. The methods disagree on it if two put it in opposite orders, each by more than any stated margin, and it's otherwise too close to tell if one is within that margin. Signs are counted likewise. A percentage is null where the mean size is within the margin. Agreement between methods doesn't show that they're right.", "quantities": [{"quantity": "the barrier for one neutral atom to pass through, from where it lands on the upper face (0 where it falls into the opening; a low one can hide a deep trap, as it leaves out the energy to get away), in eV", "methods_and_checks": ["Plane-wave PAW DFT in our DFT code, on a neutral, free-standing sheet. r²SCAN+rVV10 (in TaS₂ and NbS₂, rev-vdW-DF2) relaxed the minima and paths, which the learned potential PET-MAD-S 1.6 proposed, and the other functionals are single points at its structures. The barriers are unchecked, as we found no measured one for a metal's passage through a known opening. Against related measurements, mostly on supported sheets or bulk crystals, r²SCAN+rVV10 missed two of our marks. Taking a top under the free atom's energy plus 0.3 eV as passable, it gave 4 of 5 reported outcomes (3 of them inferred with DFT's help), but not the only one that was blocked, Au at bilayer silica. For K on graphene it gave a binding 46% (0.46 eV) stronger, and a height just over 7% lower, than those on graphite, against marks of 25% and 7%. It met our marks on 6 bond lengths in graphene's holes (1.2% off on average; 4 are EXAFS fits of N-doped carbon powders) and on adatoms' sites and magnetism (5 of 6 right, but not Co's site). The search can miss a lower path or minimum. A second one, with other random starts and twice the effort, moved 5 of 58 random cases' barriers by over 0.1 eV: one down by 0.4 eV (53%), and four up by 8 to 14%. Another learned potential led DFT to a barrier over 0.1 eV lower in 2 of 27 (by 4 to 5%), and to such a deeper minimum in 1 of 28 (by 7% of its binding). Cells about twice as large moved 10 barriers by 0.05 eV on average (1.5% of their mean, but 45% of the smallest), and their binding energies by up to 7%, though the cases that depend most on the k-mesh weren't among them. In 4 cases VASP, on the same structures, differed by up to 0.02 eV in the barrier (at most 8%) and up to 0.13 eV in the binding energy (29% of that one)."], "members": [{"member": "0%", "r²SCAN+rVV10": 4.88, "HSE06+rVV10": 5.11, "rev-vdW-DF2": 4.99, "RPBE": 5.24}, {"member": "2%", "r²SCAN+rVV10": 3.77, "HSE06+rVV10": 3.68, "rev-vdW-DF2": 3.95, "RPBE": 4.02}, {"member": "4%", "note": "On the way from below the atom meets a trap, out of which it has to climb about 2.5 eV in r²SCAN+rVV10, more than the barrier from that side. The top is a crossing of two electronic states, and not a smooth saddle. Other functionals would put that crossing elsewhere, so their single points there are probably too low.", "r²SCAN+rVV10": 2.51, "HSE06+rVV10": 2.07, "rev-vdW-DF2": 2.86, "RPBE": 3.06}, {"member": "6%", "note": "On the way from below the atom meets a trap, out of which it has to climb about 1.1 eV in r²SCAN+rVV10, more than the barrier from that side.", "r²SCAN+rVV10": 1.12, "HSE06+rVV10": 0.51, "rev-vdW-DF2": 1.59, "RPBE": 1.89}], "agreement": {"margin": 0.1, "all methods": {"on_each_member's_sign": {"agree": 4, "disagree": 0}, "on_each_pair's_order": {"agree": 6, "disagree": 0}}, "HSE06+rVV10 against r²SCAN+rVV10": {"on_each_member's_sign": {"agree": 4, "disagree": 0}, "on_each_pair's_order": {"agree": 6, "disagree": 0}, "mean_difference": -0.227, "mean_absolute_difference_as_percent_of_the_mean_size": 11.2, "mean_absolute_difference_in_changes_between_members_as_percent_of_their_mean_size": 22.9}, "rev-vdW-DF2 against r²SCAN+rVV10": {"on_each_member's_sign": {"agree": 4, "disagree": 0}, "on_each_pair's_order": {"agree": 6, "disagree": 0}, "mean_difference": 0.278, "mean_absolute_difference_as_percent_of_the_mean_size": 9.0, "mean_absolute_difference_in_changes_between_members_as_percent_of_their_mean_size": 10.0}, "RPBE against r²SCAN+rVV10": {"on_each_member's_sign": {"agree": 4, "disagree": 0}, "on_each_pair's_order": {"agree": 6, "disagree": 0}, "mean_difference": 0.482, "mean_absolute_difference_as_percent_of_the_mean_size": 15.7, "mean_absolute_difference_in_changes_between_members_as_percent_of_their_mean_size": 14.0}}}, {"quantity": "the atom's binding energy in the deepest minimum that was found at the opening with the sheet's atoms in their places, from the free atom (positive where it binds), in eV", "methods_and_checks": ["Plane-wave PAW DFT in our DFT code, on a neutral, free-standing sheet. r²SCAN+rVV10 (in TaS₂ and NbS₂, rev-vdW-DF2) relaxed the minima and paths, which the learned potential PET-MAD-S 1.6 proposed, and the other functionals are single points at its structures. The barriers are unchecked, as we found no measured one for a metal's passage through a known opening. Against related measurements, mostly on supported sheets or bulk crystals, r²SCAN+rVV10 missed two of our marks. Taking a top under the free atom's energy plus 0.3 eV as passable, it gave 4 of 5 reported outcomes (3 of them inferred with DFT's help), but not the only one that was blocked, Au at bilayer silica. For K on graphene it gave a binding 46% (0.46 eV) stronger, and a height just over 7% lower, than those on graphite, against marks of 25% and 7%. It met our marks on 6 bond lengths in graphene's holes (1.2% off on average; 4 are EXAFS fits of N-doped carbon powders) and on adatoms' sites and magnetism (5 of 6 right, but not Co's site). The search can miss a lower path or minimum. A second one, with other random starts and twice the effort, moved 5 of 58 random cases' barriers by over 0.1 eV: one down by 0.4 eV (53%), and four up by 8 to 14%. Another learned potential led DFT to a barrier over 0.1 eV lower in 2 of 27 (by 4 to 5%), and to such a deeper minimum in 1 of 28 (by 7% of its binding). Cells about twice as large moved 10 barriers by 0.05 eV on average (1.5% of their mean, but 45% of the smallest), and their binding energies by up to 7%, though the cases that depend most on the k-mesh weren't among them. In 4 cases VASP, on the same structures, differed by up to 0.02 eV in the barrier (at most 8%) and up to 0.13 eV in the binding energy (29% of that one)."], "members": [{"member": "0%", "r²SCAN+rVV10": 3.3, "HSE06+rVV10": 3.1, "rev-vdW-DF2": 2.88, "RPBE": 2.24}, {"member": "2%", "r²SCAN+rVV10": 3.48, "HSE06+rVV10": 3.28, "rev-vdW-DF2": 3.05, "RPBE": 2.41}, {"member": "4%", "note": "The top is a crossing of two electronic states, and not a smooth saddle. Other functionals would put that crossing elsewhere, so their single points there are probably too low.", "r²SCAN+rVV10": 3.65, "HSE06+rVV10": 3.46, "rev-vdW-DF2": 3.21, "RPBE": 2.58}, {"member": "6%", "r²SCAN+rVV10": 3.62, "HSE06+rVV10": 3.07, "rev-vdW-DF2": 3.57, "RPBE": 2.96}], "agreement": {"margin": 0.1, "all methods": {"on_each_member's_sign": {"agree": 4, "disagree": 0}, "on_each_pair's_order": {"agree": 3, "disagree": 2, "too_close_to_tell": 1}}, "HSE06+rVV10 against r²SCAN+rVV10": {"on_each_member's_sign": {"agree": 4, "disagree": 0}, "on_each_pair's_order": {"agree": 3, "disagree": 1, "too_close_to_tell": 2}, "mean_difference": -0.285, "mean_absolute_difference_as_percent_of_the_mean_size": 8.1, "mean_absolute_difference_in_changes_between_members_as_percent_of_their_mean_size": 90.8}, "rev-vdW-DF2 against r²SCAN+rVV10": {"on_each_member's_sign": {"agree": 4, "disagree": 0}, "on_each_pair's_order": {"agree": 5, "disagree": 0, "too_close_to_tell": 1}, "mean_difference": -0.335, "mean_absolute_difference_as_percent_of_the_mean_size": 9.5, "mean_absolute_difference_in_changes_between_members_as_percent_of_their_mean_size": 99.2}, "RPBE against r²SCAN+rVV10": {"on_each_member's_sign": {"agree": 4, "disagree": 0}, "on_each_pair's_order": {"agree": 5, "disagree": 0, "too_close_to_tell": 1}, "mean_difference": -0.965, "mean_absolute_difference_as_percent_of_the_mean_size": 27.5, "mean_absolute_difference_in_changes_between_members_as_percent_of_their_mean_size": 104.2}}}]}